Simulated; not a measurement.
{"formula": "CoBr2", "space_group": "P-3m1", "property": "the band gap as a Kohn–Sham gap plus an explicit derivative discontinuity", "method": {"name": "the GLLB-SC potential, starting from the crystal as relaxed in r²SCAN+U+rVV10 (U = 2.3 eV on Co)", "program": "GPAW 26.7.0", "run_in": "GLLB-SC", "in_general": "Kuisma and colleagues' potential (2010) models exact exchange, and jumps when an electron is added. It runs self-consistently on the ground state's structure, in any antiferromagnetic order, without spin–orbit coupling. Against measured gaps (Tran and Blaha's list, 2017), at measured cells, ours err by 0.35 eV without bias for 29 common s–p semiconductors. They average 0.8 eV too high for 19 wide-gap insulators, and 0.9 too low for four copper(I) compounds. GPAW gives the levels and the discontinuity, and our own scripts find the band edges. Any check in JDFTx uses pseudopotentials from an atomic solver of our own, since it can't read GPAW's files.", "caveats": ["GLLB-SC is erratic for antiferromagnets. In our tests Fe₂O₃'s gap lay 2.8 eV over the measured one, and those of MnO, Cr₂O₃, CoO and NiO 0.3 to 1.3 under."]}, "notes": ["GLLB-SC is erratic for antiferromagnets. In our tests Fe₂O₃'s gap lay 2.8 eV over the measured one, and those of MnO, Cr₂O₃, CoO and NiO 0.3 to 1.3 under. Where a second program found a gap too, that differed from GPAW's by up to 0.9 eV."], "structure": {"cell": {"a": 3.745, "c": 6.101}, "sites": [["Co", "1a", 0, 0, 0], ["Br", "2d", "1/3", "2/3", 0.2356]], "relaxed_in": "r²SCAN+U+rVV10 (U = 2.3 eV on Co)", "starting_structure": "a calculated one from the Materials Project"}, "values": {"band_gap_in_GLLB-SC_in_eV": 2.46, "excess_of_the_least_direct_gap_over_the_band_gap_in_GLLB-SC_in_eV": 0.06}, "notes_on_the_results": {"notes": ["Band gap in GLLB-SC, by GPAW, on the structure and in the magnetic order that r²SCAN+U+rVV10 gave: 2.46 eV, indirect. The least direct gap is 2.51 eV. That is in the zone of the magnetic cell, which is twice as large as the crystal's primitive cell and folds its bands. It began from free atoms with the ground state's moments, so a shell that has a choice of orbitals may have filled others than the ground state's.", "The Kohn–Sham levels lie 1.85 eV apart, and the derivative discontinuity raises the empty ones by 0.61 eV.", "Band gap in r²SCAN+U+rVV10 itself, by our DFT code in the ground state: 2.66 eV, direct.", "Moments within atomic spheres in GLLB-SC: Co 2.67 μB (r²SCAN+U+rVV10 has 2.66)."], "on_the_method": {"caveats": ["The least direct gap is 2.51 eV. That is in the zone of the magnetic cell, which is twice as large as the crystal's primitive cell and folds its bands. It began from free atoms with the ground state's moments, so a shell that has a choice of orbitals may have filled others than the ground state's."]}}, "run_times": {"this_calculation": ["GPAW, GLLB-SC ground state and band-edge search (6 atoms, 72 k-points, spin-polarised): 75 s on 16 vCPUs (AMD EPYC)."]}}